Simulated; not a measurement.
{"formula": "Y2MgPtO6", "space_group": "P2_1/c", "property": "Seebeck coefficient against doping and temperature", "of": {"carriers": "electrons"}, "method": {"name": "Boltzmann equation at a constant relaxation time, on r²SCAN's bands with spin–orbit coupling", "program": "The DFT code and BoltzTraP2 26.3.1", "known_error": "In our only tests with gaps over 1 eV in r²SCAN, on three oxides and TiCoSb, whose gaps reach 2.2 eV, it fell short of all 14 measured coefficients, typically by a third."}, "notes": ["BoltzTraP2 interpolated the bands from 85 k-points that symmetry leaves distinct, and misses further points near the edges by about 1 meV.", "Each mass is that of one parabolic band with as many electrons and the same conductivity or Seebeck coefficient.", "The values without an axis are for grains of all orientations side by side. In so low a symmetry the axes are the conductivity's principal ones, which are found anew at each doping and temperature.", "While one sign of carrier conducts, the coefficient depends on how the relaxation time changes with energy, and not on its length. The second set of values has scattering in proportion to the density of states, which in doped crystals missed measurements by more, nearly always falling short, and sometimes had the wrong sign.", "Doping only moves the Fermi level in the static crystal's bands, which is crude at 10²¹ per cm³. Phonon drag and polarons are left out, and whether the crystal can be so doped or so heated isn't calculated.", "The remaining notes are on the crystal's structure and ground state.", "In our tests on compounds of Rh, Ir, Pd, Pt or Au with oxygen or a halogen, the gap in r²SCAN was typically 30 to 50% narrower than HSE06's, which may itself be too wide."], "caution": "Some of these results are doubtful; see the notes after them.", "structure": {"cell": {"a": 5.308, "b": 5.665, "c": 9.271, "beta": 124.46}, "sites": [["Y", "4e", 0.271, 0.0727, 0.7496], ["Mg", "2a", 0, 0, 0], ["Pt", "2d", 0.5, 0, 0.5], ["O", "4e", 0.1326, 0.0463, 0.2525], ["O", "4e", 0.2491, 0.6936, 0.0591], ["O", "4e", 0.3749, 0.1969, 0.06]], "relaxed_in": "r²SCAN", "starting_structure": "a guess, made by putting other elements into another crystal's structure, and relaxing or resizing it with learned potentials"}, "values": {"net_doping_per_cm3": [1e+18, 1e+19, 1e+20, 1e+21], "seebeck_coefficient_microvolt_per_K": {"300 K": [-687, -489, -295, -123], "600 K": [-771, -573, -375, -183], "900 K": [-808, -609, -411, -214]}, "seebeck_coefficient_with_scattering_by_density_of_states_microvolt_per_K": {"300 K": [-607, -409, -221, -71], "600 K": [-710, -512, -315, -132], "900 K": [-761, -563, -365, -173]}, "seebeck_coefficient_by_axis_microvolt_per_K": {"best conducting": {"300 K": [-697, -499, -305, -136], "600 K": [-787, -588, -391, -198], "900 K": [-819, -620, -422, -224]}, "second": {"300 K": [-671, -473, -279, -112], "600 K": [-753, -555, -357, -162], "900 K": [-790, -591, -393, -195]}, "third": {"300 K": [-678, -480, -284, -90], "600 K": [-736, -538, -340, -145], "900 K": [-779, -581, -383, -188]}}, "conductivity_over_relaxation_time_1e18_per_ohm_m_s": {"300 K": [0.0094, 0.093, 0.93, 8.4], "600 K": [0.0074, 0.074, 0.73, 6.7], "900 K": [0.0057, 0.057, 0.56, 5.2]}, "conductivity_over_relaxation_time_by_axis_1e18_per_ohm_m_s": {"best conducting": {"300 K": [0.016, 0.16, 1.6, 15], "600 K": [0.014, 0.14, 1.4, 13], "900 K": [0.011, 0.11, 1.1, 11]}, "second": {"300 K": [0.0064, 0.064, 0.63, 5.4], "600 K": [0.0044, 0.044, 0.44, 3.8], "900 K": [0.0031, 0.031, 0.31, 2.8]}, "third": {"300 K": [0.0058, 0.058, 0.57, 4.5], "600 K": [0.0037, 0.037, 0.36, 3.0], "900 K": [0.0025, 0.025, 0.24, 2.1]}}, "fermi_level_above_the_conduction_band_bottom_eV": {"300 K": [-0.14, -0.08, -0.01, 0.07], "600 K": [-0.34, -0.22, -0.1, 0.03], "900 K": [-0.57, -0.39, -0.21, -0.02]}, "conductivity_mass_in_electron_masses": {"300 K": [3.0, 3.0, 3.0, 3.3], "600 K": [3.8, 3.8, 3.9, 4.2], "900 K": [4.9, 5.0, 5.0, 5.4]}, "seebeck_mass_in_electron_masses": {"300 K": [4.5, 4.5, 4.5, 4.7], "600 K": [4.3, 4.3, 4.3, 4.1], "900 K": [3.8, 3.8, 3.8, 3.6]}, "highest_power_factor_over_relaxation_time_1e10_W_per_m_K2_s": {"300 K": 13, "600 K": 23, "900 K": 24}, "doping_at_that_power_factor_per_cm3": {"300 K": 7e+20, "600 K": 1e+21, "900 K": 1e+21}, "seebeck_coefficient_at_that_power_factor_microvolt_per_K": {"300 K": -148, "600 K": -183, "900 K": -214}, "gap_of_these_bands_eV": 2.56}, "ground_state": {"method": "r²SCAN", "program": "dft", "energy_above_hull_meV_per_atom": 20, "magnetic_order": "none"}, "notes_on_the_results": {"notes": ["The bands have a gap of 2.56 eV, against a gap of 2.65 eV without spin–orbit coupling.", "Within 0.3 eV of their bottom, the conduction bands have minima at the zone-boundary point k = (0.5, 0.5, −0.5) (one valley), at the zone-boundary point k = (0.5, 0.5, −0.5) (one valley, 0.02 eV higher) and at Γ (one valley, 0.22 eV higher). Here k is in the reciprocal axes of the conventional cell. Valleys with a barrier of under 15 meV between them count as one.", "The highest power factor is sought among the dopings of 10¹⁷ to 10²¹ per cm³ that give the coefficient the carriers' own sign, and leave the Fermi level within 0.5 eV of the gap. At 600 and 900 K it is still rising at one of those limits."]}, "run_times": {"this_property": ["r²SCAN+SOC single point with band energies, 2 runs (20 atoms, 48 k-points): 19 s (bands at 50 k-points) and 37 s (bands at 55 k-points) on 16 vCPUs.", "BoltzTraP2, band interpolation and Boltzmann transport (20 atoms, 10 bands, 85 irreducible k-points): 5 s on 4 vCPUs (AMD EPYC).", "BoltzTraP2, band interpolation and search for valleys (20 atoms, 10 bands, 85 irreducible k-points): 3 s on 4 vCPUs (AMD EPYC).", "Together these used 15 vCPU-minutes."]}}